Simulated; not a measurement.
{"formula": "Zn3V4(PO4)6", "space_group": "P-1", "property": "effective masses", "method": {"name": "r²SCAN+U without spin–orbit coupling or phonons, as the bare bands' conductivity masses, averaged over each edge's carriers at 300 K", "program": "The DFT code and BoltzTraP2 26.3.1"}, "notes": ["A carrier's mass is the harmonic mean over directions.", "The distance to the next band is the least at one k-point, among the states within 0.1 eV of the edge.", "The moments are held in their order, which a real crystal may have lost at 300 K. Another order, even of nearly the same energy, can halve or double a heavy mass.", "Values are capped at 50 mₑ. A heavier mass is only rough, and the interpolation's noise can make it far too light.", "These masses can depend strongly on the U, and with the same U two codes differed by a quarter in one of our tests. Real carriers in such a crystal may hop as small polarons, which are left out.", "The remaining notes are on the crystal's structure and ground state.", "In our tests on oxides, the gap in r²SCAN with a U missed measured ones by 0.5 eV on average, and was about as often too wide as too narrow.", "r²SCAN+U can choose the wrong magnetic order, or give one to a crystal that really has none."], "caution": "Some of these results are doubtful; see the notes after them.", "values": {"electron_mass_mₑ": "over 50", "electron_masses_by_direction_mₑ": {"at 2° from [011]": "over 50", "normal to the bc plane": "over 50", "at 12° from [01−1]": "over 50"}, "electron_density_of_states_mass_mₑ": 23, "effective_density_of_conduction_states_at_300_K_per_cm3": 2.8e+21, "distance_to_the_next_conduction_band_of_its_spin_eV": 0.0, "hole_mass_mₑ": "over 50", "hole_masses_by_direction_mₑ": {"at 12° from the normal to the bc plane": "over 50", "at 11° from [011]": "over 50", "at 10° from [01−1]": "over 50"}, "hole_density_of_states_mass_mₑ": 21, "effective_density_of_valence_states_at_300_K_per_cm3": 2.4e+21, "distance_to_the_next_valence_band_of_its_spin_eV": 0.0}, "structure": {"cell": {"a": 6.366, "b": 7.861, "c": 9.366, "alpha": 105.64, "beta": 108.58, "gamma": 101.09}, "sites": [["Zn", "1a", 0, 0, 0], ["Zn", "2i", 0.2831, 0.8129, 0.293], ["V", "2i", 0.0444, 0.7148, 0.5223], ["V", "2i", 0.3894, 0.4618, 0.1143], ["P", "2i", 0.0867, 0.5917, 0.8337], ["P", "2i", 0.2277, 0.1437, 0.7683], ["P", "2i", 0.3964, 0.2305, 0.3676], ["O", "2i", 0.0164, 0.1795, 0.6571], ["O", "2i", 0.0628, 0.5416, 0.6548], ["O", "2i", 0.1035, 0.7885, 0.9129], ["O", "2i", 0.1238, 0.5407, 0.1626], ["O", "2i", 0.2151, 0.9428, 0.708], ["O", "2i", 0.2286, 0.201, 0.9409], ["O", "2i", 0.2454, 0.2789, 0.4602], ["O", "2i", 0.2754, 0.0343, 0.2374], ["O", "2i", 0.3075, 0.5427, 0.9197], ["O", "2i", 0.3688, 0.762, 0.5059], ["O", "2i", 0.449, 0.3642, 0.2833], ["O", "2i", 0.4558, 0.2645, 0.7705]], "relaxed_in": "r²SCAN+U (U = 1 eV on V)", "starting_structure": "a measured one from the Crystallography Open Database"}, "ground_state": {"method": "r²SCAN+U", "program": "dft", "energy_above_hull_meV_per_atom": 0, "magnetic_order": "antiferromagnetic"}, "notes_on_the_results": {"notes": ["Electrons: 130 mₑ at 2° from [011], 520 normal to the bc plane and 1800 at 12° from [01−1], with a harmonic mean of 290. Their density-of-states mass, with all bands and valleys, is 23.3 mₑ. At the edge's own wavevector, the next band of its spin lies 0.03 eV higher. Among the states within 0.1 eV of the edge, that vertical distance falls to zero.", "Holes: 150 mₑ at 12° from the normal to the bc plane, 200 at 11° from [011] and 1300 at 10° from [01−1], with a harmonic mean of 240. Their density-of-states mass, with all bands and valleys, is 21.0 mₑ. At the edge's own wavevector, the next band of its spin lies 0.04 eV lower. Among the states within 0.1 eV of the edge, that vertical distance falls to zero.", "The gap of these bands, 1.70 eV, is well under HSE06's, 3.28, but HSE06 can overstate the gaps of such compounds, so either may be the nearer.", "The magnetic cell is twice as large as the crystal's primitive cell. That folds the bands, so the next band can be the same one, brought from another wavevector."], "on_the_method": {"known_error": "We have no test on magnets or on bands as narrow as its electrons' and holes', whose masses depend strongly on the functional and the U, and whose real carriers often hop as small polarons."}}, "run_times": {"this_property": ["r²SCAN+U single point with band energies, 7 runs (74 atoms, 48 k-points, spin-polarised): from 66 s (bands at 1 k-point) to 4.8 min (bands at 160 k-points) on 16 vCPUs (AMD EPYC), summing to 22 min.", "BoltzTraP2, band interpolation and Boltzmann transport (74 atoms, 24 bands, 42 irreducible k-points): 4 s on 4 vCPUs (Intel Xeon).", "Together these used 5.9 vCPU-hours."]}}